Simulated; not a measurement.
{"formula": "YPt2GeSi", "space_group": "P4/nmm", "property": "orbital make-up of the electronic states", "method": {"name": "r²SCAN, with Löwdin's projections of the states", "program": "our DFT code", "known_error": "In our tests on 61 crystals, our DFT code and VASP agreed within 0.05 eV on a centre and 1 point on a share nine times in ten, but another choice of orbitals often changes a share by 10 to 60% of itself, and typically moves a centre by 0.1 eV, or by 0.3 for an early metal's d and 0.7 for a metal's p."}, "notes": ["Our DFT code projects the states on free atoms' orbitals, made orthogonal by Löwdin's method, and our own script averages over energy, so counts and shares are approximate.", "A shell's centre is the mean energy of the middle 80% of its filled states, over all its element's atoms, and its marks are the means around their 10% and 90% points. Its count includes its share of the bonds, so a formally empty shell has one too.", "Energies are from the Fermi level, and states are counted down to −12 eV, or −17 for Y 4d, Ge 4s, Ge 4p and Si 3p. A shell may have gaps between its marks, so its centre is a mean and needn't be a level. Weight in a distant band can pull a mark far out, and the centre too.", "Densities of states are of both spins, and are converged to about 5%, except beside narrow peaks and in dips. Those at the Fermi level are averaged over about 0.1 eV, so beside a steep edge they take in its tail.", "The rest of the states lies in shells that aren't named, such as most elements' outer s, or in no orbital, as between the atoms. Most metals' empty p shells aren't projected on, so their neighbours' counts and shares take in part of that weight.", "The d shell of Y is wide enough to take in part of the neighbours' states, so its weight in the filled states and at the Fermi level can be too high.", "These states are calculated without spin–orbit coupling, which would split Pt 5d."], "values": {"filled_shells": {"Y 4d": {"electrons_per_atom": 2.1, "centre_eV": -2.89, "lower_mark_eV": -8.2, "upper_mark_eV": -0.3}, "Pt 5d": {"electrons_per_atom": 9.0, "centre_eV": -4.36, "lower_mark_eV": -6.4, "upper_mark_eV": -2.2}, "Ge 4s": {"electrons_per_atom": 1.4, "centre_eV": -9.31, "lower_mark_eV": -12.1, "upper_mark_eV": -2.4}, "Ge 4p": {"electrons_per_atom": 2.8, "centre_eV": -4.24, "lower_mark_eV": -8.3, "upper_mark_eV": -0.9}, "Si 3p": {"electrons_per_atom": 2.9, "centre_eV": -4.38, "lower_mark_eV": -6.8, "upper_mark_eV": -0.8}}, "states_at_the_fermi_level_per_eV_per_atom": 0.49, "mean_states_per_eV_per_atom_in_ranges_from_the_fermi_level": {"−1.5 to 0 eV": 0.46, "−0.3 to 0 eV": 0.49, "0 to 0.3 eV": 0.43, "0 to 1.5 eV": 0.37}, "shares_at_the_fermi_level_percent": {"Y 4d": 29, "Pt 5d": 28, "Si 3p": 18, "Ge 4p": 11, "Ge 4s": 4, "the rest": 10}, "states_at_the_fermi_level_per_eV_per_atom_of_its_element": {"Y 4d": 0.71, "Pt 5d": 0.35, "Ge 4s": 0.11, "Ge 4p": 0.26, "Si 3p": 0.45}}, "structure": {"origin_choice": 2, "cell": {"a": 4.208, "c": 10.049}, "sites": [["Y", "2c", 0.25, 0.25, 0.2463], ["Pt", "2a", 0.75, 0.25, 0], ["Pt", "2c", 0.25, 0.25, 0.6391], ["Ge", "2b", 0.75, 0.25, 0.5], ["Si", "2c", 0.25, 0.25, 0.8718]], "relaxed_in": "r²SCAN", "starting_structure": "a calculated one from the Open Quantum Materials Database"}, "ground_state": {"method": "r²SCAN", "program": "our DFT code", "energy_above_hull_meV_per_atom": 0, "magnetic_order": "none"}, "notes_on_the_results": {"notes": ["Within 1.5 eV of the Fermi level the density of states, per eV and atom and averaged over about 0.1 eV, is highest (0.56) at −0.40 eV. Within 1.5 eV of the Fermi level it is lowest (0.26) at +0.95 eV."]}, "run_times": {"this_property": ["Our DFT code, r²SCAN single point with density of states (10 atoms, 324 k-points, 1,792-point k-mesh for the density of states): 14 s on 16 vCPUs (AMD EPYC)."]}}